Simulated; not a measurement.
{"title": "Mo dissolved in Nb", "series": ["Guests in Nb, on the host's site", "Mo in elemental metals, on the host's site"], "method": "Plane-wave PAW DFT in our DFT code, in a neutral periodic cell of the ideal crystal, of fixed size, at 0 K, with no zero-point energy or spin–orbit coupling. The learned potential PET-OMat-S 1.0 proposed starting structures, and gives none of the values. r²SCAN relaxed them with quicker settings: a 2×2×2 k-mesh, a smearing of 0.2 eV, coarser grids, larger cores for a host's late metals, and plane waves that fade out around 390 eV. r²SCAN's energies are single points at those structures, on a 5×5×5 mesh (interpolated from a coarser one) with that cutoff at 450 eV and a search for lower electronic and magnetic states, and are extrapolated from a smearing of 0.1 eV to none. PBEsol, RPBE and optB86b-vdW gave single points on the coarse mesh, with spin only where r²SCAN has moments and with those structures stretched to each one's own lattice, and take r²SCAN's correction for the mesh.", "definitions": "A solution energy is that of putting one guest atom in the crystal, and is positive where that costs energy. The guest comes from body-centred cubic Mo. A removed host atom joins the host. A relaxation volume is by how much the defect would swell a free crystal, from the cell's pressure. The strain energy is roughly what that swelling would take off the solution energy, and hasn't been taken off. A route's highest saddle includes the making of any vacancy, and so is its activation energy in equilibrium, along its easiest direction. Routes and sites that aren't listed aren't compared, and may be lower.", "known_errors": "These solution energies haven't been checked against measurements. In metals, solutes' activation energies by vacancies were on average 6% off the measured ones, and their differences 74%. That misses our mark for the differences. In tests, a final mesh 1.6 times as dense moved 9 solution energies by 0.03 eV on average (0.9% of their size, and 0.06 eV at most). Cells of twice the size moved 15 solution energies by 0.05 eV on average (1.4% of their size, and 0.19 eV at most). VASP in our DFT code's place moved 9 solution energies by 0.01 eV on average (0.3% of their size, and 0.03 eV at most).", "host": {"name": "Nb", "structure": "body-centred cubic", "space_group": "Im-3m (229)", "r²SCAN lattice constants, Å": [3.304, 3.304, 3.304], "r²SCAN bulk modulus, GPa": 175, "supercell": "108 sites, at least 14.02 Å from their images"}, "sites": {"on the Nb site": {"solution energy, eV": {"r²SCAN": -0.22, "PBEsol": -0.21, "RPBE": -0.2, "optB86b-vdW": -0.22}, "agreement": "r²SCAN, PBEsol, RPBE and optB86b-vdW put it from -0.22 to -0.20 eV, a spread of 9% of r²SCAN's value.", "in r²SCAN": {"guest's nearest atoms' distances, Å": {"Nb": [2.81, 2.81, 2.81, 2.81, 2.81, 2.81, 2.81, 2.81, 3.31, 3.31, 3.31, 3.31, 3.32, 3.32]}, "guest's Bader charge, e": -0.75, "guest's Bader volume, Å³": 19.6, "guest's moment, μB": 0.0, "relaxation volume, Å³": -2.7, "those distances in the perfect crystal, Å": {"Nb": [2.86, 2.86, 2.86, 2.86, 2.86, 2.86, 2.86, 2.86, 3.3, 3.3, 3.3, 3.3, 3.3, 3.3]}, "guest's distance from the site, Å": 0.0, "largest move of a host atom, Å": 0.05, "strain energy of the fixed cell, eV": 0.0, "atoms around the guest (x y z from it, Å)": "Nb -1.62 1.63 -1.62; Nb 1.62 1.62 1.62; Nb 1.62 -1.63 -1.62; Nb 1.63 1.62 -1.62; Nb -1.63 -1.62 -1.62; Nb -1.62 1.62 1.63; Nb 1.62 -1.63 1.62; Nb -1.63 -1.62 1.63; Nb 0.00 3.31 0.00; Nb 0.00 0.00 -3.31; Nb 3.31 0.00 0.00; Nb -3.31 0.00 0.00; Nb 0.00 0.00 3.32; Nb 0.00 -3.32 0.00"}}}, "compared": {"each route's highest saddle over the guest on its lowest site, eV": {"by vacancies": {"r²SCAN": 3.95, "PBEsol": 4.01, "RPBE": 3.68, "optB86b-vdW": 3.92}}}, "run_times": ["r²SCAN relaxation of the perfect supercell, in our DFT code (108 atoms): 98 s on 16 vCPUs (AMD EPYC).", "r²SCAN single points at the full cutoff, on the fine mesh with a search for lower electronic states, and on the coarse mesh, in our DFT code, 2 runs (108 atoms): 847 to 1,268 s each on 16 vCPUs (AMD EPYC).", "single points in PBEsol, RPBE, optB86b-vdW, in our DFT code, 2 runs (108 atoms): 233 to 450 s each on 8 vCPUs (AMD EPYC, Intel Xeon).", "relaxations of a reference crystal or molecule in each functional, in our DFT code, 4 runs (1 atoms): 4 to 11 s each on 8 vCPUs (AMD EPYC).", "a search for single sites' forms with the learned potential PET-OMat-S 1.0, which only proposes structures (108 atoms): 49 s on 4 vCPUs (AMD EPYC).", "r²SCAN relaxations of one site, in our DFT code (108 atoms): 350 s on 8 vCPUs (AMD EPYC)."]}